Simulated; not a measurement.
{"formula": "Ge2SeS", "space_group": "R3m", "property": "Raman spectrum", "method": {"name": "harmonic modes at Γ, from force constants by displacements in r²SCAN+rVV10, and Born charges and Raman tensors by perturbation theory in r²SCAN, with Placzek's formula for a powder's areas at 532 nm and 300 K, off resonance", "program": "The DFT code, with our own scripts for the modes, their symmetries and their areas", "known_error": "In our tests on 40 insulators, half of 110 measured Raman lines were met within 1.4%, and nine in ten within 7%; the line of largest area was the one that is measured strongest in 8 of 10 crystals (whose spectra we took from memory), and no efficiency was set against a measured one."}, "notes": ["Strongest means of largest area. Widths aren't calculated, and a narrow line may stand taller.", "Only a few kinds of bond are examined in naming a mode's motion, so it may also stretch others.", "Polar modes are given at their transverse frequencies, with only the Raman area that is scattered within about 15 cm⁻¹ of those. Their longitudinal and oblique waves scatter at other frequencies, and are left out of the lines, the total and the shares."], "caution": "Some of these results are doubtful; see the notes after them.", "structure": {"cell": {"a": 3.591, "c": 26.787}, "sites": [["Ge", "3a", 0, 0, 0], ["Ge", "3a", 0, 0, 0.164], ["Se", "3a", 0, 0, 0.5513], ["S", "3a", 0, 0, 0.3819]], "relaxed_in": "r²SCAN+rVV10", "starting_structure": "a calculated one from the Alexandria database"}, "values": {"lines_allowed_by_symmetry": 6, "strongest_line_cm-1": 279, "strongest_line_percent_of_area": 42, "strongest_line_efficiency_1e-9_per_cm_per_sr": 1900, "total_efficiency_1e-9_per_cm_per_sr": 4400, "lines": [{"frequency_cm-1": 34, "symmetry": "E", "area_percent_of_strongest": null, "kinetic_energy_and_motion": "Ge 62%, Se 21%, S 17%"}, {"frequency_cm-1": 56, "symmetry": "A1", "area_percent_of_strongest": 30, "kinetic_energy_and_motion": "Ge 59%, Se 22%, S 19%"}, {"frequency_cm-1": 189, "symmetry": "E", "area_percent_of_strongest": 18, "kinetic_energy_and_motion": "Ge 52%, Se 48%; stretches Ge–Se"}, {"frequency_cm-1": 228, "symmetry": "E", "area_percent_of_strongest": 39, "kinetic_energy_and_motion": "S 70%, Ge 30%; stretches Ge–S"}, {"frequency_cm-1": 279, "symmetry": "A1", "area_percent_of_strongest": 100, "kinetic_energy_and_motion": "Ge 53%, Se 47%; stretches Ge–Se"}, {"frequency_cm-1": 350, "symmetry": "A1", "area_percent_of_strongest": 49, "kinetic_energy_and_motion": "S 68%, Ge 31%; stretches Ge–S"}], "optical_modes_by_where_symmetry_allows_them": {"Raman and infrared": "3A1 + 3E"}, "mean_electronic_permittivity": 8.35}, "ground_state": {"method": "r²SCAN+rVV10", "program": "dft", "energy_above_hull_meV_per_atom": 96, "magnetic_order": "none"}, "notes_on_the_results": {"notes": ["Its lines under 50 cm⁻¹ aren't counted among the strongest, in the shares or in the efficiencies. They lie close to the laser's own line, and their areas go nearly as the inverse square of an unsure frequency. As calculated, and in percent of the strongest line above 50 cm⁻¹, the area is 110 at 34 cm⁻¹.", "In the vibration at 279 cm⁻¹, with the largest move of an atom taken as 0.1 Å, the first-order changes of length include +0.11 Å for Ge–Se (2.53 Å long).", "For the three strongest lines above 50 cm⁻¹, the sites with at least 15% of the kinetic energy are: Ge2 (52%) and Se (47%) in the A1 line at 279 cm⁻¹; S (68%) and Ge1 (31%) in the A1 line at 350 cm⁻¹; S (70%) and Ge1 (30%) in the E line at 228 cm⁻¹. An element's sites are numbered in the structure's order.", "With a least direct gap of only 1.37 eV in r²SCAN+rVV10, the Raman strengths are rough, and in our test a gap of 1.2 eV gave ZnO the wrong strongest line. They grow fast as a gap narrows, so any error in the gap shows in them, and a laser of 2.33 eV that is near the real gap, or above it, gives other strengths, by resonance.", "A separate calculation of its harmonic spectrum, by frozen waves, found no imaginary mode at its own wavevectors.", "The remaining notes are on the crystal's structure and ground state.", "Another structure of this formula, one from the Materials Project in space group Pmc2_1, lies 65 meV per atom below the crystal.", "In r²SCAN+rVV10, a gap as narrow as this crystal's is often half the real one, or less."]}, "run_times": {"this_property": ["r²SCAN+rVV10 finite-difference Γ-point phonons with their ground state (4 atoms, 338 k-points): 39 s on 16 vCPUs (AMD EPYC).", "r²SCAN DFPT permittivity and Born charges with their ground state (4 atoms, 338 k-points, further k-points of its own for the field's response): 65 s on 4 vCPUs (AMD EPYC).", "r²SCAN DFPT Raman tensors and χ⁽²⁾ with their ground state (4 atoms, 100 k-points, 1,372-point k-mesh for the density and further k-points of its own for the field's response): 1.7 min on 16 vCPUs (AMD EPYC).", "Together these used 42 vCPU-minutes."]}}